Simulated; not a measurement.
{"subject": "A step of wet etching: the Si–F bond of Si(OSiH₃)(OH)₂–F, attacked in water by OH⁻, with 3 further water molecules", "context": "The cluster is a free molecule that stands for one site of fluorinated SiO₂, with no lattice to hold it. The etchant is met in TMAH, KOH and ammonia baths. Clusters and etchants are crossed systematically, so this needn't be a workable etch, and one step's rate isn't a film's etch rate.", "cluster_smiles": "O[Si:1](O)(O[SiH3])[F:2]", "etchant_smiles": "[OH-:3]", "numbered_atoms": "1 is the centre, 2 leaves it, and 3 or an atom like it attacks. Protons on N, O, S and halogens are free to move, so the names are of the starting forms.", "total_charge": -1, "method": {"search": "A learned potential (OrbMol-v2), with a correction for the solvent that we fitted to DFT, searched at random for the complexes, intermediates and saddles, with protons passing directly or by way of the other molecules. It kept only paths on which the named etchant breaks the named bond, though a water may bind the centre too, and which leave the cluster's other bonds whole. So an attack by another of the molecules, on another bond or on a capping group may be faster. Most of that search ran on a quicker network that we taught to copy the potential, which then refined the lowest. All structures are closed shells, so no path by way of radicals, or of the solid's own electrons and holes, was searched.", "structures_and_vibrations": "B3LYP-D4 in PySCF, in a C-PCM continuum of water with SMD's radii (but at least 2 Å for metals), then converged the lowest candidates, followed each saddle downhill to both its ends by relaxations in short steps, and gave the vibrations, by differences of its forces. Its basis is def2-SVP on H to F, and def2-TZVP on heavier atoms without the main groups' f functions, with diffuse functions on N, chalcogens and halogens. Every structure, vibration and energy here is from DFT or beyond. ", "energies": "Final energies are single points by PySCF, in the def2-TZVPD basis with density fitting, in SMD's continuum of water at 25 °C, with SMD18's radii for Br and I and at least 2 Å for each metal. Elements past Kr have def2's scalar-relativistic core potentials, and there is no other relativity, no spin–orbit coupling and no counterpoise correction. The second continuum is C-PCM, with 1.2 times the van der Waals radii (1.32 Å for H, and at least 2.4 Å for metals) and no surface tensions. The values in a vacuum are on the same structures. There most ions with two or more negative charges don't bind their last electrons, which only the basis holds in. CCSD(T) is a composite estimate of its basis limit in a vacuum, with ωB97M-V's solvation energy added: Hartree–Fock in quadruple zeta, MP2's correlation extrapolated from triple and quadruple zeta (both by PySCF), and Psi4's DLPNO-CCSD(T) less its local MP2 in triple zeta, with its normal cut-offs, but for a tight one on pairs and looser ones on triples. The bases are jun-cc-pV(n+d)Z for H, B to F and Al to Cl, cc-pwCVnZ for the d block, and aug-cc-pwCVnZ less its highest diffuse shell for the heavier p block, with core potentials from Cu on. The d block's outer cores and the heavier p block's d shells are correlated, and other cores are frozen. On 14 small reactions of ours, the local approximation was 0.014 eV (0.6% of their mean size) from canonical CCSD(T) on average, and at most 0.04 eV (3%), and bound every complex a little too weakly.", "charges_and_bond_orders": "Charges, Wiberg's bond orders (both in intrinsic atomic orbitals) and frontier levels are ωB97M-V's in SMD. Atoms are numbered by their lines in that point's own structure, and angles are in degrees.", "free_energies": "A free energy adds to each method's energy the zero-point and thermal terms of a rigid rotor and harmonic oscillator, with Grimme's free-rotor entropy for soft modes, at 1 mol/L. Each state is the lowest arrangement that was found for it, with no symmetry number or entropy of conformers, so values are for one bond. Changes of conformer and of hydrogen bonds, the moves of protons away from an intermediate's centre or within the reactants' and products' complexes, and a metal's uptake of water are all taken to be fast.", "barriers_and_rates": "The barrier is the largest rise in free energy along the path, from the separate reactants, their complex, or any intermediate that is reached before that rise's top. B3LYP-D4, with estimated thermal terms, judges which minima off the path are so reached. But where such a minimum seemed deep enough to raise the barrier, and its way in lay within about 30 kJ/mol of that top, ωB97M-V at 25 °C settles it for all methods. Every method's barrier is along the path that is lowest by ωB97M-V, which needn't be its own lowest. Rates are Eyring's, with no tunnelling or recrossing. The continuum is that of pure water at 25 °C at every temperature, which is a rough stand-in for a hot or concentrated bath, and its own entropy is counted in the energy. Bringing molecules together costs a gas's entropy here, so a barrier from the separate reactants probably grows too fast with temperature, by roughly 15 kJ/mol in 100 K, and these rates give no reliable activation energy."}, "known_errors": "These calculations missed their check against measurements, in every method. On 31 measured rates of molecules in water, ωB97M-V's barriers are 13 kJ/mol (17%) off on average, which is over a hundredfold in rate. It orders 49 of 53 clearly different pairs of molecules' rates rightly, but its differences are about as far off as the measured ones are large. Against 19 etch rates of Si, Ge and their compounds, each taken as one site's barrier, it's 27 kJ/mol (30%) off, and orders only 16 of 21 clear pairs rightly, so it doesn't predict selectivities. Its 22 activation energies are 30 kJ/mol (51%) too low on average. No molecule tested an oxidation, fluoride's attack on Si, or any bond of Si or Ge but Si–O, and nothing tested HfO₂, ZrO₂, a low-k film or any III–V compound but AlN. Water's own path also runs in such a bath, so a barrier above water's doesn't mean that this etchant slows the step. In our own tests, three new searches in place of the one, with an earlier and less thorough way of following them up, moved 102 barriers by 4 kJ/mol (6%) on average, 13 of them by over 10, and by at most 26. Converging and vibrating the structures again in a triple-zeta basis on every atom moved 21 smaller cases' barriers by 1.2 kJ/mol (1.4%) on average, and by at most 4. The forces leave out the grid's response. Adding it, on a finer grid, moved 34 structures' free energies by 0.3 kJ/mol on average (0.4% of a typical barrier), and by at most 3.", "separate_reactants": {"about": "The zero of every level is the cluster alone at 1 mol/L, and the etchant together with its waters at 1 mol/L, each in the continuum.", "cluster": {"centre": "Si2", "centre's_charge": 2.03, "centre's_neighbours": [{"atoms": "Si2–F4", "group": "F, which leaves", "length_ang": 1.611, "bond_order": 0.62, "charge": -0.59, "hydrogen_bonds_accepted": 0}, {"atoms": "Si2–O1", "group": "OH", "length_ang": 1.622, "bond_order": 0.77, "charge": -0.91, "hydrogen_bonds_accepted": 0, "angle_from_the_leaving_atom": 108}, {"atoms": "Si2–O3", "group": "OH", "length_ang": 1.62, "bond_order": 0.77, "charge": -0.91, "hydrogen_bonds_accepted": 0, "angle_from_the_leaving_atom": 110}, {"atoms": "Si2–O5", "group": "O(Si)", "length_ang": 1.601, "bond_order": 0.75, "charge": -1.02, "hydrogen_bonds_accepted": 0, "angle_from_the_leaving_atom": 107}], "highest_filled_eV": -11.373, "lowest_empty_eV": 0.613, "imaginary_modes_counted_as_real_per_cm": ["38i"]}, "etchant_with_its_waters": {"molecules": "OH⁻ + 3 H₂O", "highest_filled_eV": -9.85}}, "mechanism": "associative: the centre takes a new group, and the bond breaks afterwards", "lowest_path_found": [{"point": "the reactants' complex", "molecules": "Si₂H₄O₃F⁻ + 4 H₂O", "free_energy_at_25_C_kJ_per_mol": {"ωB97M-V": -24.8, "PBE0-D3(BJ)": -27.1, "r²SCAN-D4": -30.1, "LC-ωPBE-D3(BJ)": -19.5, "CCSD(T)": -22.6, "ωB97M-V in C-PCM": -27.3}, "energy_without_thermal_terms_by_ωB97M-V_kJ_per_mol": -104.4, "centre": "Si2", "centre's_charge": 1.92, "centre's_neighbours": [{"atoms": "Si2–F6", "group": "F, which leaves", "length_ang": 1.631, "bond_order": 0.59, "charge": -0.61, "hydrogen_bonds_accepted": 0}, {"atoms": "Si2–O1", "group": "O", "length_ang": 1.575, "bond_order": 0.99, "charge": -1.09, "hydrogen_bonds_accepted": 2, "angle_from_the_leaving_atom": 112}, {"atoms": "Si2–O3", "group": "OH", "length_ang": 1.641, "bond_order": 0.74, "charge": -0.96, "hydrogen_bonds_accepted": 0, "angle_from_the_leaving_atom": 103}, {"atoms": "Si2–O4", "group": "O(Si)", "length_ang": 1.646, "bond_order": 0.68, "charge": -1.03, "hydrogen_bonds_accepted": 0, "angle_from_the_leaving_atom": 103}]}, {"point": "saddle 1", "what": "Between the two ends of its descents, Si2–O7 forms, H11 moves from O10 to O1 and H21 moves from O7 to O10.", "unstable_mode_per_cm": "200i", "that_mode_mostly_changes": ["O10–H21", "Si2–O7", "O7–H21"], "free_energy_at_25_C_kJ_per_mol": {"ωB97M-V": 25.3, "PBE0-D3(BJ)": 26.6, "r²SCAN-D4": 17.8, "LC-ωPBE-D3(BJ)": 30.7, "CCSD(T)": 33.0, "ωB97M-V in C-PCM": 17.5}, "energy_without_thermal_terms_by_ωB97M-V_kJ_per_mol": -53.2, "centre": "Si2", "centre's_charge": 1.92, "centre's_neighbours": [{"atoms": "Si2–F6", "group": "F, which leaves", "length_ang": 1.67, "bond_order": 0.53, "charge": -0.64, "hydrogen_bonds_accepted": 0}, {"atoms": "Si2–O1", "group": "OH", "length_ang": 1.643, "bond_order": 0.76, "charge": -0.95, "hydrogen_bonds_accepted": 0, "angle_from_the_leaving_atom": 95}, {"atoms": "Si2–O3", "group": "OH", "length_ang": 1.645, "bond_order": 0.75, "charge": -0.94, "hydrogen_bonds_accepted": 0, "angle_from_the_leaving_atom": 94}, {"atoms": "Si2–O4", "group": "O(Si)", "length_ang": 1.652, "bond_order": 0.68, "charge": -1.03, "hydrogen_bonds_accepted": 0, "angle_from_the_leaving_atom": 94}, {"atoms": "Si2–O7", "group": "OH₂", "length_ang": 2.138, "bond_order": 0.28, "charge": -0.76, "hydrogen_bonds_accepted": 0, "angle_from_the_leaving_atom": 178}], "other_changing_bonds": [{"atoms": "O7–H21", "length_ang": 1.082, "bond_order": 0.56}, {"atoms": "O10–H11", "length_ang": 1.674, "bond_order": 0.14}, {"atoms": "O10–H21", "length_ang": 1.385, "bond_order": 0.29}]}, {"point": "intermediate 1", "what": "an adduct", "molecules": "Si₂H₆O₄F⁻ + 3 H₂O", "free_energy_at_25_C_kJ_per_mol": {"ωB97M-V": -27.9, "PBE0-D3(BJ)": -19.5, "r²SCAN-D4": -25.8, "LC-ωPBE-D3(BJ)": -21.4, "CCSD(T)": -25.0, "ωB97M-V in C-PCM": -30.2}, "energy_without_thermal_terms_by_ωB97M-V_kJ_per_mol": -116.3, "centre": "Si2", "centre's_charge": 1.9, "centre's_neighbours": [{"atoms": "Si2–F6", "group": "F, which leaves", "length_ang": 1.719, "bond_order": 0.49, "charge": -0.66, "hydrogen_bonds_accepted": 0}, {"atoms": "Si2–O1", "group": "OH", "length_ang": 1.679, "bond_order": 0.7, "charge": -0.91, "hydrogen_bonds_accepted": 0, "angle_from_the_leaving_atom": 91}, {"atoms": "Si2–O3", "group": "OH", "length_ang": 1.693, "bond_order": 0.66, "charge": -0.9, "hydrogen_bonds_accepted": 1, "angle_from_the_leaving_atom": 88}, {"atoms": "Si2–O4", "group": "O(Si)", "length_ang": 1.769, "bond_order": 0.52, "charge": -1.03, "hydrogen_bonds_accepted": 1, "angle_from_the_leaving_atom": 178}, {"atoms": "Si2–O7", "group": "OH", "length_ang": 1.694, "bond_order": 0.66, "charge": -0.88, "hydrogen_bonds_accepted": 1, "angle_from_the_leaving_atom": 88}]}, {"point": "saddle 2", "what": "Between the two ends of its descents, Si2–F6 breaks.", "unstable_mode_per_cm": "148i", "that_mode_mostly_changes": ["Si2–F6"], "free_energy_at_25_C_kJ_per_mol": {"ωB97M-V": -19.9, "PBE0-D3(BJ)": -9.2, "r²SCAN-D4": -18.9, "LC-ωPBE-D3(BJ)": -10.7, "CCSD(T)": -12.7, "ωB97M-V in C-PCM": -19.1}, "energy_without_thermal_terms_by_ωB97M-V_kJ_per_mol": -98.6, "centre": "Si2", "centre's_charge": 1.9, "centre's_neighbours": [{"atoms": "Si2–F6", "group": "F, which leaves", "length_ang": 2.18, "bond_order": 0.23, "charge": -0.66, "hydrogen_bonds_accepted": 2}, {"atoms": "Si2–O1", "group": "OH", "length_ang": 1.661, "bond_order": 0.71, "charge": -0.92, "hydrogen_bonds_accepted": 0, "angle_from_the_leaving_atom": 81}, {"atoms": "Si2–O3", "group": "OH", "length_ang": 1.658, "bond_order": 0.72, "charge": -0.92, "hydrogen_bonds_accepted": 0, "angle_from_the_leaving_atom": 81}, {"atoms": "Si2–O4", "group": "O(Si)", "length_ang": 1.674, "bond_order": 0.63, "charge": -1.04, "hydrogen_bonds_accepted": 0, "angle_from_the_leaving_atom": 176}, {"atoms": "Si2–O7", "group": "OH", "length_ang": 1.645, "bond_order": 0.75, "charge": -0.93, "hydrogen_bonds_accepted": 0, "angle_from_the_leaving_atom": 85}]}, {"point": "the products' complex", "molecules": "Si₂H₆O₄ + F⁻ + 3 H₂O", "free_energy_at_25_C_kJ_per_mol": {"ωB97M-V": -40.4, "PBE0-D3(BJ)": -44.3, "r²SCAN-D4": -46.4, "LC-ωPBE-D3(BJ)": -39.7, "CCSD(T)": -34.9, "ωB97M-V in C-PCM": -47.0}, "energy_without_thermal_terms_by_ωB97M-V_kJ_per_mol": -116.6, "centre": "Si2", "centre's_charge": 1.93, "centre's_neighbours": [{"atoms": "Si2–F6", "group": "F, which leaves", "length_ang": 4.231, "bond_order": 0, "charge": -0.69, "hydrogen_bonds_accepted": 3}, {"atoms": "Si2–O1", "group": "OH", "length_ang": 1.633, "bond_order": 0.76, "charge": -0.95, "hydrogen_bonds_accepted": 0}, {"atoms": "Si2–O3", "group": "OH", "length_ang": 1.634, "bond_order": 0.76, "charge": -0.96, "hydrogen_bonds_accepted": 0}, {"atoms": "Si2–O4", "group": "O(Si)", "length_ang": 1.628, "bond_order": 0.71, "charge": -1.02, "hydrogen_bonds_accepted": 0}, {"atoms": "Si2–O7", "group": "OH", "length_ang": 1.635, "bond_order": 0.76, "charge": -0.95, "hydrogen_bonds_accepted": 0}]}], "barrier": {"at_25_C_kJ_per_mol": {"ωB97M-V": 50.1, "PBE0-D3(BJ)": 53.7, "r²SCAN-D4": 47.9, "LC-ωPBE-D3(BJ)": 50.1, "CCSD(T)": 55.7, "ωB97M-V in C-PCM": 44.8}, "range_over_the_methods_kJ_per_mol": 10.9, "that_range_as_percent_of_ωB97M-V's_barrier": 22, "by_ωB97M-V_it_runs": "from the reactants' complex to saddle 1", "its_parts_by_ωB97M-V_kJ_per_mol": {"energy_in_a_vacuum": 68.1, "the_continuum": -17.0, "zero_point_energy": -5.8, "thermal_enthalpy": -4.2, "minus_T_times_entropy": 9.0}, "the_same_rise_by_the_structures'_B3LYP-D4_kJ_per_mol": 63.7}, "rates": [{"celsius": 25, "barrier_by_ωB97M-V_kJ_per_mol": 50.1, "log10_of_the_rate_per_second_with_1_mol_per_L_of_etchant": {"ωB97M-V": 4.0, "PBE0-D3(BJ)": 3.4, "r²SCAN-D4": 4.4, "LC-ωPBE-D3(BJ)": 4.0, "CCSD(T)": 3.0, "ωB97M-V in C-PCM": 4.9}, "log10_of_the_dilute_rate_constant_from_the_separate_reactants_by_ωB97M-V_L_per_mol_s": 8.4}, {"celsius": 80, "barrier_by_ωB97M-V_kJ_per_mol": 51.3, "log10_of_the_rate_per_second_with_1_mol_per_L_of_etchant": {"ωB97M-V": 5.3, "PBE0-D3(BJ)": 4.7, "r²SCAN-D4": 5.6, "LC-ωPBE-D3(BJ)": 5.3, "CCSD(T)": 4.5, "ωB97M-V in C-PCM": 6.1}}], "another_path": {"mechanism": "associative: the centre takes a new group, and the bond breaks afterwards", "points": ["the reactants' complex", {"point": "saddle 3", "what": "Between the two ends of its descents, Si2–O7 forms and H20 moves from O8 to O3.", "unstable_mode_per_cm": "119i", "that_mode_mostly_changes": ["Si2–O7"], "free_energy_at_25_C_kJ_per_mol": {"ωB97M-V": 34.0, "PBE0-D3(BJ)": 36.9, "r²SCAN-D4": 26.4, "LC-ωPBE-D3(BJ)": 40.9, "CCSD(T)": 42.0, "ωB97M-V in C-PCM": 27.4}, "energy_without_thermal_terms_by_ωB97M-V_kJ_per_mol": -46.1, "note": "By ωB97M-V, with the thermal terms, it lies under a neighbouring minimum, and so is no barrier from that side.", "centre": "Si2", "centre's_charge": 1.93, "centre's_neighbours": [{"atoms": "Si2–F6", "group": "F, which leaves", "length_ang": 1.668, "bond_order": 0.53, "charge": -0.63, "hydrogen_bonds_accepted": 0}, {"atoms": "Si2–O1", "group": "OH", "length_ang": 1.653, "bond_order": 0.73, "charge": -0.92, "hydrogen_bonds_accepted": 0, "angle_from_the_leaving_atom": 94}, {"atoms": "Si2–O3", "group": "OH", "length_ang": 1.62, "bond_order": 0.82, "charge": -0.96, "hydrogen_bonds_accepted": 0, "angle_from_the_leaving_atom": 97}, {"atoms": "Si2–O4", "group": "O(Si)", "length_ang": 1.647, "bond_order": 0.68, "charge": -1.03, "hydrogen_bonds_accepted": 0, "angle_from_the_leaving_atom": 97}, {"atoms": "Si2–O7", "group": "OH₂", "length_ang": 2.208, "bond_order": 0.24, "charge": -0.75, "hydrogen_bonds_accepted": 0, "angle_from_the_leaving_atom": 174}], "other_changing_bonds": [{"atoms": "O3–H20", "length_ang": 1.035, "bond_order": 0.63}, {"atoms": "O8–H20", "length_ang": 1.511, "bond_order": 0.22}]}, {"point": "intermediate 2", "what": "an adduct", "molecules": "Si₂H₇O₄F + OH⁻ + 2 H₂O", "free_energy_at_25_C_kJ_per_mol": {"ωB97M-V": 34.6, "PBE0-D3(BJ)": 37.1, "r²SCAN-D4": 25.9, "LC-ωPBE-D3(BJ)": 39.9, "CCSD(T)": 42.7, "ωB97M-V in C-PCM": 28.8}, "energy_without_thermal_terms_by_ωB97M-V_kJ_per_mol": -50.4, "centre": "Si2", "centre's_charge": 1.91, "centre's_neighbours": [{"atoms": "Si2–F6", "group": "F, which leaves", "length_ang": 1.711, "bond_order": 0.5, "charge": -0.64, "hydrogen_bonds_accepted": 0}, {"atoms": "Si2–O1", "group": "OH", "length_ang": 1.67, "bond_order": 0.71, "charge": -0.93, "hydrogen_bonds_accepted": 0, "angle_from_the_leaving_atom": 93}, {"atoms": "Si2–O3", "group": "OH", "length_ang": 1.64, "bond_order": 0.78, "charge": -0.96, "hydrogen_bonds_accepted": 0, "angle_from_the_leaving_atom": 93}, {"atoms": "Si2–O4", "group": "O(Si)", "length_ang": 1.663, "bond_order": 0.66, "charge": -1.03, "hydrogen_bonds_accepted": 0, "angle_from_the_leaving_atom": 93}, {"atoms": "Si2–O7", "group": "OH₂", "length_ang": 1.929, "bond_order": 0.37, "charge": -0.72, "hydrogen_bonds_accepted": 0, "angle_from_the_leaving_atom": 175}]}, {"point": "saddle 4", "what": "Between the two ends of its descents, H16 moves from O7 to O10 and H22 moves from O10 to O8.", "unstable_mode_per_cm": "941i", "that_mode_mostly_changes": ["O8–H22", "O10–H22"], "free_energy_at_25_C_kJ_per_mol": {"ωB97M-V": 32.0, "PBE0-D3(BJ)": 32.1, "r²SCAN-D4": 18.5, "LC-ωPBE-D3(BJ)": 35.2, "CCSD(T)": 41.4, "ωB97M-V in C-PCM": 26.6}, "energy_without_thermal_terms_by_ωB97M-V_kJ_per_mol": -44.3, "note": "By ωB97M-V, with the thermal terms, it lies under a neighbouring minimum, and so is no barrier from that side.", "centre": "Si2", "centre's_charge": 1.91, "centre's_neighbours": [{"atoms": "Si2–F6", "group": "F, which leaves", "length_ang": 1.716, "bond_order": 0.49, "charge": -0.64, "hydrogen_bonds_accepted": 0}, {"atoms": "Si2–O1", "group": "OH", "length_ang": 1.671, "bond_order": 0.71, "charge": -0.92, "hydrogen_bonds_accepted": 0, "angle_from_the_leaving_atom": 92}, {"atoms": "Si2–O3", "group": "OH", "length_ang": 1.652, "bond_order": 0.75, "charge": -0.95, "hydrogen_bonds_accepted": 0, "angle_from_the_leaving_atom": 91}, {"atoms": "Si2–O4", "group": "O(Si)", "length_ang": 1.666, "bond_order": 0.66, "charge": -1.03, "hydrogen_bonds_accepted": 0, "angle_from_the_leaving_atom": 92}, {"atoms": "Si2–O7", "group": "OH₂", "length_ang": 1.887, "bond_order": 0.41, "charge": -0.74, "hydrogen_bonds_accepted": 0, "angle_from_the_leaving_atom": 175}], "other_changing_bonds": [{"atoms": "O7–H16", "length_ang": 1.053, "bond_order": 0.61}, {"atoms": "O8–H22", "length_ang": 1.225, "bond_order": 0.42}, {"atoms": "O10–H16", "length_ang": 1.474, "bond_order": 0.23}, {"atoms": "O10–H22", "length_ang": 1.203, "bond_order": 0.44}]}, "intermediate 1", "saddle 2", "the products' complex"], "barrier_at_25_C_kJ_per_mol": {"ωB97M-V": 59.4, "PBE0-D3(BJ)": 64.2, "r²SCAN-D4": 56.5, "LC-ωPBE-D3(BJ)": 60.3, "CCSD(T)": 65.3, "ωB97M-V in C-PCM": 56.1}}, "net_reaction": {"about": "That bond's reaction with the neutral reagent, between separate molecules in the continuum with no explicit water, each at 1 mol/L but for water, which is pure. Against eight measured equilibria, ωB97M-V's net reactions are 28 kJ/mol (109%) too favourable for the four in which HF replaces a borate's OH, and 6 (47%) off on average for the rest. Against the NBS tables (Wagman et al., J. Phys. Chem. Ref. Data 11, Suppl. 2, 1982), ωB97M-V in SMD hydrates a lone HF 14 kJ/mol (43%) too weakly, and a water 4 kJ/mol (16%) too strongly, which by itself makes the side with HF too high.", "smiles": "O + O[Si](O)(F)O[SiH3] >> F + O[Si](O)(O)O[SiH3]", "free_energy_at_25_C_kJ_per_mol": {"ωB97M-V": 33.0, "PBE0-D3(BJ)": 31.6, "r²SCAN-D4": 34.9, "LC-ωPBE-D3(BJ)": 31.8, "CCSD(T)": 34.0, "ωB97M-V in C-PCM": 30.7}, "energy_without_thermal_terms_by_ωB97M-V_kJ_per_mol": 41.0}, "starts_in_the_search": 9801, "series": ["Si–F, with OH or OSiH₃ on the centre, in which what changes is the number of OSiH₃ groups on the centre", "Si(OSiH₃)(OH)₂–F with each etchant"], "structures_ang": {"the separate cluster": ["O -0.941 -0.602 2.108", "Si -0.196 0.343 1.020", "O 1.367 0.497 1.417", "F -0.907 1.789 1.046", "O -0.298 -0.211 -0.478", "Si 0.208 -0.415 -2.037", "H -1.900 -0.738 2.070", "H 1.624 0.772 2.311", "H -0.472 0.583 -2.893", "H -0.159 -1.785 -2.459", "H 1.676 -0.231 -2.105"], "the reactants' complex": ["O 0.776 -0.127 -1.666", "Si 0.829 -1.368 -0.698", "O 1.536 -1.125 0.763", "O -0.651 -2.049 -0.460", "Si -1.686 -2.539 0.717", "F 1.703 -2.593 -1.325", "O 1.341 1.447 1.563", "O -1.465 1.253 -1.467", "O 2.084 2.076 -1.034", "O -1.405 1.621 1.239", "H 3.026 1.946 -1.218", "H 1.487 -0.198 1.124", "H -1.966 -1.428 1.661", "H -1.114 -3.680 1.474", "H -2.949 -2.960 0.069", "H 1.670 1.805 0.705", "H -0.610 0.736 -1.593", "H -1.327 2.094 -1.928", "H 0.360 1.554 1.510", "H 1.638 1.219 -1.317", "H -1.475 1.492 0.257", "H -1.802 0.823 1.623"], "saddle 1": ["O -1.244 -0.830 1.636", "Si 0.377 -0.561 1.652", "O 1.404 -1.443 0.719", "O 0.944 0.838 2.324", "Si 1.089 2.421 1.903", "F 0.650 -1.469 3.027", "O 0.015 0.666 -0.061", "O 1.373 -1.385 -2.011", "O -1.238 -1.373 -2.771", "O -2.219 -0.097 -0.720", "H -1.755 -0.566 0.819", "H 1.397 -1.342 -0.262", "H 1.706 3.098 3.073", "H 1.985 2.615 0.738", "H -0.223 3.058 1.642", "H 0.642 0.556 -0.793", "H 0.431 -1.382 -2.330", "H 1.817 -0.683 -2.510", "H -1.612 -2.267 -2.774", "H -1.698 -0.890 -2.007", "H -0.966 0.427 -0.450", "H -2.872 0.607 -0.841"], "intermediate 1": ["O 0.988 0.221 -2.512", "Si 0.763 0.225 -0.848", "O 0.418 1.669 -0.035", "O -0.962 -0.110 -1.059", "Si -1.928 -0.326 -2.357", "F 2.431 0.540 -0.581", "O 0.961 -1.204 0.040", "O 1.921 -1.091 2.589", "O 0.189 1.104 2.743", "O -2.084 -0.201 1.534", "H 1.903 0.385 -2.780", "H -0.523 1.891 -0.089", "H -3.306 -0.572 -1.855", "H -1.525 -1.497 -3.179", "H -1.970 0.870 -3.240", "H 1.659 -1.167 1.636", "H 0.823 0.357 2.831", "H 2.858 -0.845 2.574", "H -1.758 -0.191 0.608", "H 0.361 1.434 1.835", "H 0.139 -1.711 0.103", "H -1.358 0.219 2.042"], "saddle 2": ["O -0.967 1.674 0.239", "Si -0.552 0.499 -0.860", "O 0.485 0.893 -2.093", "O -1.960 0.530 -1.764", "Si -3.514 1.001 -1.602", "F 1.310 0.588 0.270", "O -0.617 -1.071 -0.373", "O 1.189 -2.482 1.296", "O 1.180 -0.095 2.810", "O 3.126 -1.225 -0.310", "H -0.260 1.867 0.871", "H 1.403 0.955 -1.793", "H -4.291 0.445 -2.738", "H -3.639 2.482 -1.626", "H -4.107 0.504 -0.332", "H 0.080 -1.451 0.204", "H 1.173 -1.799 2.001", "H 1.982 -2.242 0.769", "H 0.298 0.138 3.138", "H 1.208 0.251 1.881", "H 2.512 -0.471 -0.118", "H 3.960 -0.993 0.125"], "the products' complex": ["O -0.829 -0.051 1.615", "Si 0.273 -0.803 0.674", "O -0.379 -1.326 -0.730", "O 0.761 -2.113 1.508", "Si 1.749 -3.421 1.594", "F -1.025 2.614 -1.457", "O 1.589 0.131 0.412", "O -2.065 0.322 -1.985", "O -1.257 2.538 1.103", "O 1.449 1.912 -1.574", "H -1.012 0.915 1.445", "H -1.025 -0.729 -1.201", "H 1.368 -4.417 0.562", "H 3.160 -3.014 1.382", "H 1.602 -4.021 2.940", "H 1.559 0.784 -0.342", "H -2.943 0.300 -1.577", "H -1.705 1.238 -1.792", "H -1.199 2.612 0.104", "H -2.153 2.825 1.332", "H 1.592 1.499 -2.438", "H 0.489 2.205 -1.575"], "saddle 3": ["O -2.477 0.710 -1.089", "Si -1.313 0.839 0.078", "O 0.065 1.644 -0.195", "O -1.337 -0.260 1.304", "Si -1.594 -0.257 2.928", "F -2.107 2.067 0.879", "O -0.454 -0.889 -0.995", "O 2.293 0.612 -0.870", "O 1.789 -1.568 0.414", "O 1.106 -0.025 -3.065", "H -2.356 -0.017 -1.716", "H 2.114 -0.699 -0.007", "H -3.017 0.026 3.239", "H -1.241 -1.603 3.438", "H -0.741 0.759 3.594", "H 0.015 -0.636 -1.832", "H 0.265 -1.269 -0.426", "H 3.049 1.206 -0.764", "H 1.689 -1.375 1.358", "H 0.966 1.215 -0.470", "H 1.704 0.259 -2.290", "H 1.580 -0.741 -3.513"], "intermediate 2": ["O -2.252 0.588 -1.095", "Si -1.114 0.617 0.127", "O 0.242 1.531 -0.003", "O -1.223 -0.463 1.387", "Si -1.812 -0.403 2.920", "F -1.952 1.839 0.981", "O -0.328 -0.849 -0.849", "O 2.426 0.612 -1.100", "O 2.001 -1.552 0.200", "O 0.880 0.001 -3.045", "H -2.933 1.268 -0.992", "H 2.323 -0.687 -0.245", "H -1.138 0.646 3.723", "H -3.276 -0.156 2.930", "H -1.547 -1.724 3.541", "H 0.015 -0.595 -1.760", "H 0.474 -1.231 -0.379", "H 3.200 1.191 -1.094", "H 2.046 -1.389 1.154", "H 1.093 1.181 -0.429", "H 1.614 0.285 -2.390", "H 1.263 -0.708 -3.583"], "saddle 4": ["O -1.996 -0.149 -1.621", "Si -1.236 0.242 -0.184", "O -0.220 1.540 -0.087", "O -1.354 -0.760 1.142", "Si -2.283 -0.772 2.497", "F -2.567 1.195 0.331", "O 0.129 -0.914 -0.787", "O 2.377 1.237 -0.784", "O 2.269 -0.829 0.860", "O 1.511 0.010 -2.675", "H -2.844 0.304 -1.734", "H 0.841 -1.034 -0.102", "H -2.128 0.480 3.279", "H -3.718 -0.967 2.173", "H -1.824 -1.912 3.328", "H 0.651 -0.599 -1.645", "H 2.466 0.012 0.354", "H 2.951 1.992 -0.972", "H 2.042 -0.540 1.757", "H 0.740 1.447 -0.331", "H 2.155 -0.640 -2.990", "H 2.039 0.658 -1.809"]}, "run_times": ["search by a learned potential (OrbMol-v2) plus a model of solvation, 4 runs (11 to 22 atoms): 74 to 1,285 s each on 16 vCPUs (AMD EPYC).", "convergence of saddles, with the descents to their ends, by B3LYP-D4 in C-PCM water, in PySCF, 4 runs (22 atoms): 359 to 462 s each on 8 vCPUs (AMD EPYC, Intel Xeon).", "relaxation of the lowest candidates by B3LYP-D4 in C-PCM water, in PySCF, 4 runs (22 atoms): 193 to 285 s each on 8 vCPUs (AMD EPYC, Intel Xeon).", "vibrations by B3LYP-D4 in C-PCM water, in PySCF, 8 runs (22 atoms): 394 to 627 s each on 16 vCPUs (AMD EPYC, Intel Xeon).", "relaxation of the lowest candidates by B3LYP-D4 in C-PCM water, in PySCF, 5 runs (2 to 12 atoms): 12 to 236 s each on 4 vCPUs (AMD EPYC).", "vibrations by B3LYP-D4 in C-PCM water, in PySCF, 5 runs (2 to 12 atoms): 7 to 245 s each on 4 vCPUs (AMD EPYC).", "search by a learned potential (OrbMol-v2) plus a model of solvation, 2 runs (2 to 3 atoms): 10 to 11 s each on 4 vCPUs (AMD EPYC).", "def2-TZVPD single points in PySCF, in four functionals in SMD water, and in ωB97M-V also in C-PCM and a vacuum, 13 runs (2 to 22 atoms): 11 to 754 s each on 4 vCPUs (AMD EPYC, Intel Xeon)."]}